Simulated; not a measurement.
{"formula": "BaAg4Al4", "space_group": "P4_2/nmc", "property": "orbital make-up of the electronic states", "method": {"name": "r²SCAN, with Löwdin's projections of the states", "program": "our DFT code", "known_error": "In our tests on 61 crystals, our DFT code and VASP agreed within 0.05 eV on a centre and 1 point on a share nine times in ten, but another choice of orbitals often changes a share by 10 to 60% of itself, and typically moves a centre by 0.1 eV, or by 0.3 for an early metal's d and 0.7 for a metal's p."}, "notes": ["Our DFT code projects the states on free atoms' orbitals, made orthogonal by Löwdin's method, and our own script averages over energy, so counts and shares are approximate.", "A shell's centre is the mean energy of the middle 80% of its filled states, over all its element's atoms, and its marks are the means around their 10% and 90% points. Its count includes its share of the bonds, so a formally empty shell has one too.", "Energies are from the Fermi level, and states are counted down to −12 eV, or −17 for Ba 5p and Al 3p. A shell may have gaps between its marks, so its centre is a mean and needn't be a level. Weight in a distant band can pull a mark far out, and the centre too.", "Densities of states are of both spins, and are converged to about 5%, except beside narrow peaks and in dips. Those at the Fermi level are averaged over about 0.1 eV, so beside a steep edge they take in its tail.", "The rest of the states lies in shells that aren't named, such as most elements' outer s, or in no orbital, as between the atoms. Most metals' empty p shells aren't projected on, so their neighbours' counts and shares take in part of that weight.", "The empty d shell of Ba is projected on for the shares, and not for the counts.", "The d shell of Ba is wide enough to take in part of the neighbours' states, so its weight at the Fermi level can be too high.", "These states are calculated without spin–orbit coupling, which would split Ba 5p."], "values": {"filled_shells": {"Ba 5p": {"electrons_per_atom": 6.0, "centre_eV": -13.59, "lower_mark_eV": -13.6, "upper_mark_eV": -12.6}, "Ag 4d": {"electrons_per_atom": 9.8, "centre_eV": -5.53, "lower_mark_eV": -6.5, "upper_mark_eV": -4.5}, "Al 3p": {"electrons_per_atom": 2.6, "centre_eV": -2.98, "lower_mark_eV": -7.0, "upper_mark_eV": -0.4}}, "states_at_the_fermi_level_per_eV_per_atom": 0.4, "mean_states_per_eV_per_atom_in_ranges_from_the_fermi_level": {"−1.5 to 0 eV": 0.39, "−0.3 to 0 eV": 0.4, "0 to 0.3 eV": 0.39, "0 to 1.5 eV": 0.24}, "shares_at_the_fermi_level_percent": {"Al 3p": 52, "Ba 5d": 20, "Ag 4d": 7, "the rest": 22}, "states_at_the_fermi_level_per_eV_per_atom_of_its_element": {"Ba 5d": 0.72, "Ag 4d": 0.061, "Al 3p": 0.46}}, "structure": {"origin_choice": 2, "cell": {"a": 6.314, "c": 9.214}, "sites": [["Ba", "2a", 0.75, 0.25, 0.75], ["Ag", "8g", 0.25, 0.0343, 0.5569], ["Al", "8g", 0.25, 0.0186, 0.8458]], "relaxed_in": "r²SCAN", "starting_structure": "a calculated one from the Alexandria database"}, "ground_state": {"method": "r²SCAN", "program": "our DFT code", "energy_above_hull_meV_per_atom": 45, "magnetic_order": "none"}, "notes_on_the_results": {"notes": ["Within 1.5 eV of the Fermi level the density of states, per eV and atom and averaged over about 0.1 eV, is highest (0.44) at −0.65 eV. Within 1.5 eV of the Fermi level it is lowest (0.13) at +1.10 eV."]}, "run_times": {"this_property": ["Our DFT code, r²SCAN single point with density of states, 2 runs (18 atoms, 144 k-points, 847-point k-mesh for the density of states): 28 to 31 s each on 16 vCPUs (AMD EPYC).", "Of these, the runs added for the analysis of the shells (methods run: r²SCAN) used 7.5 vCPU-minutes.", "Of these, the runs added for the analysis of the Fermi level (methods run: r²SCAN) used 8.3 vCPU-minutes.", "A calculation may also rest on runs that weren't added for it."]}}